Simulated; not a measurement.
{"formula": "BeZnGe2As4", "space_group": "I-4", "property": "point defect", "of": {"defect": "As vacancy"}, "method": {"name": "HSE06 supercell at one k-point, with the atoms held where r²SCAN left them after a search in PBEsol, and corrected for its size", "program": "VASP 6.6.1, with our DFT code for the band gap and the permittivities, our DFT code for the step to the valence-band top, and pydefect 0.10.1 for the correction", "known_error": "Seven anion vacancies' levels were 0.5 eV from measured ones on average. Any check of this hybrid's levels against measurement, here or in the notes, used r²SCAN's step from the supercell's highest filled level to the valence-band top. None was repeated with the hybrid's own step, which is used here. That step is calculated in our DFT code, and is taken to be the same in VASP."}, "notes": ["Charges from +3 to −3 were calculated, in a supercell of 48 atoms whose images lie 10.3 Å apart. There, at one mean-value k-point, away from Γ, VASP relaxed 20 defect structures with PBEsol, and then, with r²SCAN, the best at each charge that the defect held. A relaxation stops, often at its first step in the second functional, once it is predicted to gain under 4 meV more in the first or 8 meV in the second, and that gain is counted. One that runs out of steps may have up to 50 meV left. The size correction (after Kumagai and Oba) uses a static permittivity of 13.4 to 13.7 by axis."], "values": {"host_band_gap_eV": 1.3, "stable_charges": [1, 0, -1], "transition_levels": [{"charges": "+1/0", "above_valence_band_eV": 0.2, "below_conduction_band_eV": 1.11}, {"charges": "0/-1", "above_valence_band_eV": 0.5, "below_conduction_band_eV": 0.8}]}, "structure": {"cell": {"a": 5.53, "c": 11.049}, "sites": [["Be", "2a", 0, 0, 0], ["Zn", "2c", 0, 0.5, 0.25], ["Ge", "2b", 0, 0, 0.5], ["Ge", "2d", 0, 0.5, 0.75], ["As", "8g", 0.2363, 0.2369, 0.12]], "relaxed_in": "r²SCAN", "starting_structure": "a calculated one from the Open Quantum Materials Database"}, "ground_state": {"method": "r²SCAN", "program": "our DFT code", "energy_above_hull_meV_per_atom": 9, "magnetic_order": "none"}, "notes_on_the_results": {"notes": ["VASP then ran HSE06 on five of the defect's structures and on the perfect cell, with the atoms held. Those are the states that were stable in r²SCAN or might become so, and the hybrid hasn't tested any other charge. The valence-band top is the perfect cell's highest level, moved by HSE06's own step from its k-point to the true top, and the gap of 1.3 eV is HSE06's by our DFT code. The step from the perfect cell's highest filled level to the valence-band top is 0.25 eV, by two HSE06 runs in our DFT code on r²SCAN's structures: the perfect supercell at its one k-point, and the crystal's own cell on a k-mesh. Having only one k-point shifts that level, usually downwards through the exact exchange, and counting the step from it cancels that error.", "As the Fermi level rises through the gap, the defect's charge goes from +1 to 0, then −1. (+1/0) lies 0.20 eV above the valence-band top and 1.11 eV below the conduction-band bottom. (0/−1) lies 0.50 eV above the valence-band top and 0.80 eV below the conduction-band bottom.", "Counting from the valence-band top, the study from r²SCAN's energies, in the same gap, has (+1/0) at 0.18 eV; (0/−1) at 0.50 eV. Not all of that study's levels are settled.", "At a charge of +1, its nearest Be (at first 2.28 Å away) moves about 0.45 Å outwards, its nearest Zn (at first 2.43 Å away) moves about 0.3 Å outwards, and its 2 nearest Ge (at first 2.44 Å away) move about 0.25 Å inwards. At a charge of 0, with one unpaired electron and 59% of the atoms' spin on two Ge and two As, its nearest Be (at first 2.28 Å away) moves about 0.45 Å outwards, its nearest Zn (at first 2.43 Å away) moves about 0.2 Å outwards, and its 2 nearest Ge (at first 2.44 Å away) move about 0.3 Å inwards. At a charge of −1, its nearest Be (at first 2.28 Å away) moves about 0.45 Å outwards, its nearest Zn (at first 2.43 Å away) moves about 0.05 Å outwards, and its 2 nearest Ge (at first 2.44 Å away) move about 0.4 Å inwards.", "The remaining notes are on the crystal's structure and ground state.", "At its size, the gap in r²SCAN is typically 20 to 40% too narrow, by our tests, and can be under half the real one."]}, "run_times": {"this_property": ["Our DFT code, r²SCAN single point (8 atoms, 4×4×4 k-mesh): 8 s on 4 vCPUs (AMD EPYC).", "Our DFT code, HSE06 single point with band energies (8 atoms, 5×5×5 k-mesh, bands at 3 k-points): 98 s on 16 vCPUs (AMD EPYC).", "Our DFT code, r²SCAN single point with band energies (8 atoms, 128 k-points, bands at 4 k-points): 11 s on 4 vCPUs (AMD EPYC).", "Our DFT code, r²SCAN DFPT Γ-point phonons, permittivity and Born charges with their ground state (8 atoms, 128 k-points, 432-point k-mesh for the density and further k-points of its own for the field's response): 2.1 min on 16 vCPUs (AMD EPYC).", "pydefect, finite-size charge corrections, 25 runs: 2 to 3 s each on 4 vCPUs, summing to 62 s.", "Our DFT code, HSE06 single point of the perfect supercell for the step to the valence-band top (48 atoms, 1 k-point): 8 s on 16 vCPUs (Intel Xeon).", "Our DFT code, HSE06 single point with band edges for the step to the valence-band top (8 atoms, 125 k-points): 17 s on 16 vCPUs (Intel Xeon).", "Its runs, timed or not, include those on the perfect crystal, and the semilocal search for the defect's structures."]}}